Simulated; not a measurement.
{"fragment": "MoI", "formula": "MoI", "face": "tetragonal MoSi₂(110)", "about": "Part of a network of reactions for the thermal atomic layer deposition of MoSi2 on itself. The slab was cut from the crystal at rev-vdW-DF2's lattice (a = 3.215, c = 7.867 Å), and is 6.8 Å thick, with its lowest 50% of atoms held and Mo and Si outermost. In rev-vdW-DF2 its surface energy is 8% above that of the lowest face that was tried, (112), at chemical potentials midway between those of the film's equilibria with its two neighbouring solids. In rev-vdW-DF2's tests of this slab with Cl, CO and an adatom, a finer k-mesh than the energies' moved an energy of adsorption by up to 0.005 eV (0.2%), a wider cell (where the site was the same) by 0.007 eV (0.3%), and more held layers by 0.04 eV (2.1%), where the percentages are of those energies' mean size. The film is taken to be this form of the crystal, though it may grow in another, or be amorphous.", "method": "Plane-wave PAW DFT. rev-vdW-DF2 made the structures and vibrations, from starts that learned potentials proposed, and r²SCAN+rVV10, optB88-vdW and RPBE are single points on those structures. optB88-vdW is close kin to rev-vdW-DF2, so their agreement shows little, and RPBE has no dispersion, so it binds large fragments too weakly. A star marks what is adsorbed. Each fragment is alone in its cell on a clean face, where a film that grows is crowded and rough. Energies are electronic, with no zero-point energy unless they say so. The slab is Mo28Si56, with its lowest 42 atoms held, in a cell of 1.25 nm² by 22.5 Å, with a dipole correction. Its k-mesh is 2×2 shifted for structures and 3×3 for energies, which are extrapolated from a Gaussian smearing of 0.2 eV. Each energy had a search for lower electronic states. rev-vdW-DF2's also tested for a magnet, and the other methods have spin only where it found one. Free molecules and solids were relaxed in rev-vdW-DF2 too, in cells and meshes of their own, and each method has one cutoff for them and the slab. Atoms count as bonded within 1.22 times the sum of their covalent radii plus 0.1 Å, and hollows of different stacking aren't told apart. Wavenumbers are with the slab held still, so by the reduced mass the stretch of a bond to one of its atoms is too low, by up to about half where that atom is much the lighter.", "search": "The learned potential PET-MAD relaxed 40 starts, which were made by docking it at random sites. It then tried 16 changes to the lowest. Another learned potential relaxed 48 more starts. DFT relaxed 4 of the proposed structures.", "known_errors": ["Against 9 binding energies of H, O and small molecules on Ru, Rh and Ir, derived from measurements, the mean absolute error was 0.33 eV (29% of the mean size) in rev-vdW-DF2, 0.49 (43%) in r²SCAN+rVV10, 0.33 (29%) in optB88-vdW and 0.29 (25%) in RPBE. In rev-vdW-DF2, all of them were too strong. RPBE's error is mostly that of NH₃ and two alkanes, which it binds too weakly or not at all. In rev-vdW-DF2, 7 differences between them of over 0.2 eV (0.61 on average) were 25% off, and 100% had the right sign. So rev-vdW-DF2 missed our pass mark (0.2 eV and 25%, with differences under 50% off and 85% right in sign). Trends between faces are barely tested. No measured case had a halogen, a precursor or a large ligand, or was on Mo or a compound.", "In all 26 whole reactions that were checked against tabulated enthalpies (of metal halides, carbonyls and RuO₄), all four methods put the way from the gaseous precursor to the film too far uphill, by a mean 1.6 to 1.9 eV a molecule (47% to 57% of the mean size). Their spread doesn't show this error, and how it's shared among the steps is unknown.", "A random 75 early fragments were searched again, about three times as hard and from another seed. In rev-vdW-DF2 that found a state over 0.1 eV lower (3% of a mean formation energy) in 6 of them, by at most 0.8 eV. The larger ones among them had had about 50 to 65 starts on PET-MAD, where later ones have 112."], "formation_energy_eV": {"reaction": "Mo(solid) + HI(g) → MoI* + 0.5 H2(g)", "rev-vdW-DF2": -0.45, "r²SCAN+rVV10": -0.49, "optB88-vdW": -0.56, "RPBE": -0.07, "range": "0.49 eV, 125% of their mean size (0.11 eV without RPBE)", "signs": "agree"}, "in_rev-vdW-DF2": {"bonded": "Mo to 2 Mo and 2 Si; I to 1 Mo", "bonds_to_the_slab_Å": {"Mo1–Si(s)": [2.32, 2.36], "Mo1–Mo(s)": [2.49, 3.23], "I2–Mo(s)": [2.89]}, "own_bonds_Å": {"Mo1–I2": 2.82}, "bader_charge_e": -0.37, "bader_charges_e": {"Mo1": 0.07, "I2": -0.44}, "work_function_eV": {"clean": 4.45, "with_it": 4.46}, "d_band_centre_of_the_bonded_atoms_when_clean_eV": -0.11, "largest_move_of_a_slab_atom_Å": 0.27, "wavenumbers_cm-1": "30 65 97 148 156 236", "poses_and_their_eV_above_it_on_the_structures_mesh": [["Mo to 2 Mo and 2 Si; I to 1 Mo", 0.0], ["Mo to 2 Mo and 3 Si; I to 1 Mo", 0.11]], "structure_Å": "Mo1 0.00 0.00 1.69; I2 -2.48 -0.65 2.86; Si(s) -1.02 1.42 0.11; Si(s) -0.11 -1.52 -0.06; Mo(s) -2.62 -0.79 -0.02; Mo(s) 1.61 0.72 -0.07"}, "run_times": ["a search for a fragment's poses with the learned potential PET-MAD (86 atoms): 143 s on 16 vCPUs (AMD EPYC).", "relaxations with a learned potential, and not DFT (86 atoms): 5 s on one shared H100.", "rev-vdW-DF2 relaxation of a slab, 5 runs (84 to 86 atoms): 23 to 263 s each on 16 vCPUs (AMD EPYC, Intel Xeon).", "rev-vdW-DF2 single point on a slab, with a search for lower electronic states, 3 runs (84 to 86 atoms): 35 to 444 s each on 16 vCPUs (AMD EPYC, Intel Xeon).", "r²SCAN+rVV10 single point on a slab, with a search for lower electronic states, 2 runs (84 to 86 atoms): 107 to 251 s each on 16 vCPUs (AMD EPYC, Intel Xeon).", "optB88-vdW single point on a slab, with a search for lower electronic states, 2 runs (84 to 86 atoms): 39 to 63 s each on 16 vCPUs (AMD EPYC, Intel Xeon).", "RPBE single point on a slab, with a search for lower electronic states, 2 runs (84 to 86 atoms): 101 to 132 s each on 16 vCPUs (Intel Xeon).", "rev-vdW-DF2 force constants of an adsorbate by finite differences in the DFT code (86 atoms): 137 s on 16 vCPUs (AMD EPYC)."]}